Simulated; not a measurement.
{"formula": "Li2WO4", "space_group": "C2/c", "property": "spin–orbit splittings at the band edges", "method": {"name": "r²SCAN with spin–orbit coupling", "program": "dft", "known_error": "In our tests on 11 semiconductors with no atom heavier than tellurium, r²SCAN's split-off energies were typically 5% under the measured ones (in Carrier and Wei, arXiv:cond-mat/0403409), while its gaps are usually too narrow, and its spin splittings have had only one test against measurement (Sakano et al., arXiv:1205.3005)."}, "notes": ["The bands, and so the gap, were made self-consistent with spin–orbit coupling, with no atom moved.", "The crystal has an inversion, which with time reversal keeps every level twofold, so no band's spins are split.", "Coordinates of k are in the reciprocal axes of the conventional cell.", "The remaining notes are on the crystal's structure and ground state.", "A real form can lie above another if it is made at high pressure or temperature. DFT can also misrank two forms, as r²SCAN puts rutile above anatase, and hcp Co above bcc.", "In a wide-gap oxide of Ti, V, Nb, Ta, Mo or W, the gap in r²SCAN is typically 0 to 15% below the measured edge of absorption, by our tests."], "caution": "The crystal's structure or ground state is in some doubt; see the notes after the results.", "values": {"r²SCAN_gap_without_the_coupling_eV": 4.17, "r²SCAN_gap_with_the_coupling_eV": 4.14, "valence_top_at": "near k = (0.08, 0, −0.25)", "conduction_bottom_at": "near k = (0.33, 0.5, 0.17)", "valence_spin_splitting_meV": 0, "valence_spin_splitting_coefficient_α_eV_Å": 0, "conduction_spin_splitting_meV": 0, "conduction_spin_splitting_coefficient_α_eV_Å": 0}, "measured": ["Measured on Li2WO4 (R-3): optical gap 4.1 eV (direct-transition Tauc fit, Kubelka-Munk Tauc plot).", "Measured on Li2WO4 (R-3): optical gap 4.1 eV (direct allowed Tauc fit, UV-Vis Kubelka-Munk Tauc plot).", "Measured on Li2WO4 (R-3): optical gap 3.5 eV (indirect-transition Tauc fit, Kubelka-Munk Tauc plot)."], "structure": {"cell": {"a": 9.755, "b": 5.917, "c": 4.986, "beta": 91.23}, "sites": [["Li", "8f", 0.1982, 0.1492, 0.2572], ["W", "4e", 0, 0.6732, 0.25], ["O", "8f", 0.1073, 0.3994, 0.0616], ["O", "8f", 0.1273, 0.1417, 0.6212]], "relaxed_in": "r²SCAN", "starting_structure": "a measured one from the Crystallography Open Database"}, "ground_state": {"method": "r²SCAN", "program": "dft", "energy_above_hull_meV_per_atom": 7, "magnetic_order": "none"}, "notes_on_the_results": {"notes": ["Without the coupling, neither edge is a threefold level that lies clear of the other bands, so no split-off energy is given.", "The remaining notes are on the crystal's structure and ground state.", "The crystal lies 7 meV per atom above another structure of this formula, a measured one (COD 2310515) in space group R-3."]}, "run_times": {"this_property": ["r²SCAN+SOC single point with band energies (14 atoms, 72 k-points, with a search for the band edges over many further k-points): 10 s on 16 vCPUs (AMD EPYC)."]}}